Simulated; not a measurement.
{"formula": "Gd2HfN3", "space_group": "P-3m1", "property": "band gap", "method": {"name": "HSE06, without phonons or spin–orbit coupling", "program": "dft", "known_error": "In our tests HSE06 left no gap in two magnets that are measured to have one of about 1 eV or more."}, "notes": ["The calculation keeps the crystal's symmetry, so it could miss a gap that needs orbitals or charges to order, or atoms to pair.", "The remaining notes are on the crystal's structure and ground state.", "r²SCAN can choose the wrong magnetic order in a metal."], "caution": "The crystal's structure or ground state is in some doubt; see the notes after the results.", "structure": {"cell": {"a": 3.371, "c": 8.441}, "sites": [["Gd", "2d", "1/3", "2/3", 0.33], ["Hf", "1a", 0, 0, 0], ["N", "1b", 0, 0, 0.5], ["N", "2d", "1/3", "2/3", 0.8577]], "relaxed_in": "r²SCAN", "starting_structure": "a calculated one from the Open Quantum Materials Database"}, "values": {"band_gap_eV": 0.0}, "ground_state": {"method": "r²SCAN", "program": "dft", "energy_above_hull_meV_per_atom": 11, "band_gap_eV": 0.0, "band_gap_with_spin_orbit_eV": 0.0, "magnetic_order": "antiferromagnetic", "kind_of_order_is_decided_in_this_method": false}, "notes_on_the_results": {"notes": ["The remaining notes are on the crystal's structure and ground state.", "The magnetic order is undecided, since the lowest states are too close to rank with confidence."]}, "run_times": {"this_property": ["HSE06 single point with band energies, 2 runs (6 atoms, 243 k-points, bands at 8 k-points, spin-polarised): 4.1 to 4.2 min each on 16 vCPUs (AMD EPYC).", "PBEsol+U single point, 2 runs (6 atoms, 36 k-points, spin-polarised): 3 to 9 s each on 4 vCPUs.", "PBEsol+U search for the lowest filling of the orbitals (6 atoms, 36 k-points, spin-polarised, light settings): 2 s on 4 vCPUs (AMD EPYC 9R45).", "Together these used 2.2 vCPU-hours."]}}